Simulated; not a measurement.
{"formula": "AgGaSeS", "space_group": "I2_12_12_1", "property": "orbital make-up of the electronic states", "method": {"name": "r²SCAN, with Löwdin's projections of the states", "program": "our DFT code", "known_error": "In our tests on 61 crystals, our DFT code and VASP agreed within 0.05 eV on a centre and 1 point on a share nine times in ten, but another choice of orbitals often changes a share by 10 to 60% of itself, and typically moves a centre by 0.1 eV, or by 0.3 for an early metal's d and 0.7 for a metal's p."}, "notes": ["Our DFT code projects the states on free atoms' orbitals, made orthogonal by Löwdin's method, and our own script averages over energy, so counts and shares are approximate.", "A shell's centre is the mean energy of the middle 80% of its filled states, over all its element's atoms, and its marks are the means around their 10% and 90% points. Its count includes its share of the bonds, so a formally empty shell has one too.", "The shares of the highest filled and the lowest empty state are means over any states that are degenerate with them. Those within 0.3 eV can differ, since a flatter band nearby can outweigh that state.", "These states are calculated without spin–orbit coupling, which would split Se 4p.", "The remaining notes are on the crystal's structure and ground state.", "r²SCAN puts Cu's and Ag's filled d levels too high, so such a compound's gap is typically 0.6 to 1.1 eV too narrow, and can close."], "caution": "Some of these results are doubtful; see the notes after them.", "structure": {"cell": {"a": 5.77, "b": 5.988, "c": 10.69}, "sites": [["Ag", "4c", 0, 0.25, 0.1057], ["Ga", "4c", 0, 0.25, 0.6228], ["Se", "4a", 0.2737, 0, 0.25], ["S", "4b", 0.25, 0.5466, 0]], "relaxed_in": "r²SCAN", "starting_structure": "a calculated one from the Open Quantum Materials Database"}, "values": {"filled_shells": {"Ag 4d": {"electrons_per_atom": 9.8, "centre_eV": -3.03, "lower_mark_eV": -4.2, "upper_mark_eV": -1.2}, "Ga 4s": {"electrons_per_atom": 1.0, "centre_eV": -7.75, "lower_mark_eV": -13.7, "upper_mark_eV": -4.2}, "Ga 4p": {"electrons_per_atom": 1.7, "centre_eV": null, "lower_mark_eV": null, "upper_mark_eV": -1.8}, "Se 4p": {"electrons_per_atom": 4.6, "centre_eV": -2.73, "lower_mark_eV": -5.4, "upper_mark_eV": -0.5}, "S 3p": {"electrons_per_atom": 4.7, "centre_eV": -3.2, "lower_mark_eV": -6.0, "upper_mark_eV": -0.7}}, "shares_within_0.3_eV_of_the_valence_band_top_percent": {"Se 4p": 35, "S 3p": 33, "Ag 4d": 27, "Ga 4p": 2, "the rest": 3}, "shares_within_0.3_eV_of_the_conduction_band_bottom_percent": {"Ga 4s": 26, "Se 4p": 8, "S 3p": 6, "Ag 4d": 1, "Ga 4p": 1, "the rest": 58}, "shares_of_the_highest_filled_state_percent": {"S 3p": 40, "Se 4p": 33, "Ag 4d": 25, "the rest": 2}, "shares_of_the_lowest_empty_state_percent": {"Ga 4s": 27, "Se 4p": 5, "S 3p": 2, "Ag 4d": 1, "the rest": 66}}, "ground_state": {"method": "r²SCAN", "program": "our DFT code", "energy_above_hull_meV_per_atom": 4, "magnetic_order": "none"}, "notes_on_the_results": {"notes": ["Part of Ga 4p lies far down, among the s bands, which pull its lower mark down to −13.1 eV, and can pull its centre too, which comes out at −6.13 eV, so neither is given as a value.", "Energies are from the valence-band top, and states are counted down to −12 eV, or −17 for Ga 4s, Ga 4p, Se 4p and S 3p. A shell may have gaps between its marks, so its centre is a mean and needn't be a level. Weight in a distant band can pull a mark far out, and the centre too.", "The rest of the states lies in shells that aren't named, such as most elements' outer s, or in no orbital, as between the atoms. At the conduction-band bottom it is so large that the named shells are a poor description. Most metals' empty p shells aren't projected on, so their neighbours' counts and shares take in part of that weight."]}, "run_times": {"this_property": ["Our DFT code, r²SCAN single point with density of states (8 atoms, 5×5×5 k-mesh, 11×11×11 k-mesh for the density of states): 19 s on 16 vCPUs (AMD EPYC)."]}}